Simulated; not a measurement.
{"formula": "Li4Fe2Ti3V3O16", "space_group": "P1", "property": "relaxed structure and formation energy", "method": {"name": "r²SCAN+U (U = 2.5 eV on Fe, 1.4 eV on Ti and 1 eV on V)", "program": "dft", "known_error": "On oxides and halides with a U in our tests, it missed measured formation enthalpies by 0.03 eV per atom and volumes by 1% on average. Its competing phases and elements may have used any of our builds. Put on one zero, their energies agreed within 0.13 meV per atom in nine of ten, but about one magnetic run in fifty ended in another state."}, "notes": ["The hull is built from a list of measured and predicted phases of these elements, in the same method. Most of those were relaxed by a learned potential and then loosely by DFT, which in a few left the potential's cell as it was.", "The energies of the metals with a U, and of O₂, F₂ and Cl₂, each have a shift that is fitted to measured formation enthalpies.", "A label such as Li1 counts that element's sites, in the structure's order.", "The formation energy is relative to bcc Li, Fe's fitted energy, Ti's fitted energy, V's fitted energy and O₂'s fitted energy.", "In our tests on oxides, the gap in r²SCAN with a U missed measured ones by 0.5 eV on average, and was about as often too wide as too narrow.", "r²SCAN+U can choose the wrong magnetic order, or give one to a crystal that really has none."], "caution": "Some of these results are doubtful; see the notes after them.", "structure": {"cell": {"a": 5.827, "b": 5.863, "c": 9.529, "alpha": 89.83, "beta": 90.05, "gamma": 119.71}, "sites": [["Li", "1a", 0, 0, 0], ["Li", "1a", 0.0098, 0.0135, 0.5037], ["Li", "1a", 0.3348, 0.6718, 0.4005], ["Li", "1a", 0.6707, 0.3474, 0.9012], ["Fe", "1a", 0.338, 0.6767, 1.0004], ["Fe", "1a", 0.6779, 0.3523, 0.5008], ["Ti", "1a", 0.1697, 0.3502, 0.7296], ["Ti", "1a", 0.3437, 0.1796, 0.2239], ["Ti", "1a", 0.8351, 0.1793, 0.2233], ["V", "1a", 0.1947, 0.8517, 0.7177], ["V", "1a", 0.6614, 0.8397, 0.7136], ["V", "1a", 0.8331, 0.667, 0.2158], ["O", "1a", 0.0068, 0.0138, 0.3192], ["O", "1a", 0.0107, 0.0124, 0.816], ["O", "1a", 0.0393, 0.5272, 0.8419], ["O", "1a", 0.1644, 0.3301, 0.1063], ["O", "1a", 0.1646, 0.8419, 0.1082], ["O", "1a", 0.3226, 0.6618, 0.605], ["O", "1a", 0.3356, 0.1723, 0.6084], ["O", "1a", 0.479, 0.9746, 0.841], ["O", "1a", 0.4846, 0.5297, 0.8422], ["O", "1a", 0.5168, 0.4827, 0.3431], ["O", "1a", 0.5205, 0.0408, 0.3402], ["O", "1a", 0.6598, 0.3214, 0.1074], ["O", "1a", 0.6769, 0.8427, 0.1075], ["O", "1a", 0.8377, 0.1702, 0.6083], ["O", "1a", 0.849, 0.6901, 0.6102], ["O", "1a", 0.9651, 0.4822, 0.3427]], "relaxed_in": "r²SCAN+U (U = 2.5 eV on Fe, 1.4 eV on Ti and 1 eV on V)", "before_relaxation": {"source": "a calculated one from the Materials Project", "space_group": "P1", "cell": {"a": 5.91, "b": 5.943, "c": 9.635, "alpha": 90.02, "beta": 90.3, "gamma": 119.69}, "sites": [["Li", "1a", 0, 0, 0], ["Li", "1a", 0.0048, 0.008, 0.5026], ["Li", "1a", 0.3356, 0.6688, 0.3993], ["Li", "1a", 0.6708, 0.3406, 0.8999], ["Fe", "1a", 0.3369, 0.6735, 0.9986], ["Fe", "1a", 0.6737, 0.3409, 0.4987], ["Ti", "1a", 0.1729, 0.3455, 0.7271], ["Ti", "1a", 0.3436, 0.1768, 0.222], ["Ti", "1a", 0.8356, 0.1773, 0.222], ["V", "1a", 0.1841, 0.8403, 0.7161], ["V", "1a", 0.6617, 0.8362, 0.7148], ["V", "1a", 0.8327, 0.6638, 0.216], ["O", "1a", 0.0088, 0.0136, 0.3161], ["O", "1a", 0.0133, 0.0105, 0.8142], ["O", "1a", 0.0407, 0.5209, 0.8424], ["O", "1a", 0.1656, 0.331, 0.1075], ["O", "1a", 0.1675, 0.8414, 0.1078], ["O", "1a", 0.3168, 0.6516, 0.6049], ["O", "1a", 0.3345, 0.1671, 0.6081], ["O", "1a", 0.4713, 0.9656, 0.8411], ["O", "1a", 0.482, 0.5229, 0.8436], ["O", "1a", 0.5164, 0.4768, 0.3441], ["O", "1a", 0.5229, 0.0415, 0.3404], ["O", "1a", 0.6574, 0.3147, 0.1072], ["O", "1a", 0.6752, 0.8422, 0.107], ["O", "1a", 0.8379, 0.1683, 0.6079], ["O", "1a", 0.8508, 0.6826, 0.6092], ["O", "1a", 0.9637, 0.4763, 0.3437]]}}, "values": {"formation_energy_eV_per_atom": -2.586, "energy_above_hull_meV_per_atom": 37, "band_gap_eV": 0.74, "gap_is_direct": false, "least_direct_gap_eV": 0.81, "density_g_per_cm3": 4.06, "volume_Å3_per_atom": 10.1, "magnetic_order": "ferrimagnetic", "kind_of_order_is_decided_in_this_method": false, "net_moment_μB_per_formula_unit": 5.0, "dimensions_of_bonding": 3, "is_polar": true, "nearest_neighbours_Å": {"Li–O": 1.75, "V–O": 1.86, "Ti–O": 1.9, "Fe–O": 2.0}, "neighbours": {"Li1 and Li2": "4 O at 1.75 to 1.97 Å [LiO₄ tetrahedron, uneven bonds, angles 95 to 124°]", "Li3 and Li4": "4 O at 1.94 to 1.98 Å [LiO₄ tetrahedron, angles 103 to 113°]", "Fe1 and Fe2": "6 O at 2.00 to 2.21 Å [FeO₆ octahedron, angles 74 to 97°]", "Ti1, Ti2 and Ti3": "6 O at 1.90 to 2.09 Å [TiO₆ octahedron, uneven bonds, angles 80 to 102°]", "V1": "6 O at 1.86 to 2.03 Å [VO₆ octahedron, angles 79 to 99°]", "V2 and V3": "6 O at 1.96 to 2.04 Å [VO₆ octahedron, angles 80 to 99°]", "O1 and O12": "1 Li at 1.76 to 1.97 Å, 2 Ti at 1.93 to 1.95 Å and 1 V at 2.02 to 2.04 Å", "O2 and O6": "1 Li at 1.75 to 1.95 Å, 1 Ti at 1.91 to 1.98 Å and 2 V at 1.94 to 2.02 Å", "O3, O5, O7, O9, O10, O13, O14 and O16": "1 Ti at 1.90 to 2.09 Å, 1 Li at 1.93 to 1.96 Å, 1 V at 1.94 to 2.03 Å and 1 Fe at 2.00 to 2.14 Å", "O4 and O11": "1 Li at 1.96 to 1.97 Å, 2 Ti at 1.94 to 2.01 Å and 1 Fe at 2.03 to 2.21 Å", "O8 and O15": "2 V at 1.86 to 2.03 Å, 1 Li at 1.93 to 1.98 Å and 1 Fe at 2.01 to 2.14 Å"}, "shortest_distances_of_other_pairs_Å": {"Li–V": 2.66, "Li–Ti": 2.75, "V–V": 2.76, "Ti–Ti": 2.86, "Ti–V": 2.87, "Fe–Ti": 3.07, "Fe–V": 3.14, "Li–Fe": 3.34, "Li–Li": 3.46}, "lowest_mixture_of_other_formulas": [{"formula": "Li3VO4", "space_group": "Pmn2_1", "share_of_atoms": 0.374, "formation_energy_eV_per_atom": -2.5, "structure_is_from": "the Materials Project"}, {"formula": "TiO2", "space_group": "I4_1/amd", "share_of_atoms": 0.239, "formation_energy_eV_per_atom": -3.301, "structure_is_from": "the Materials Project"}, {"formula": "FeV2O4", "space_group": "Fddd", "share_of_atoms": 0.211, "formation_energy_eV_per_atom": -2.248}, {"formula": "FeTiO3", "space_group": "P-1", "share_of_atoms": 0.137, "formation_energy_eV_per_atom": -2.592, "structure_is_from": "the Materials Project"}, {"formula": "LiFe5O8", "space_group": "P4_332", "share_of_atoms": 0.038, "formation_energy_eV_per_atom": -1.789, "structure_is_from": "the Materials Project"}], "energy_above_that_mixture_meV_per_atom": 37}, "notes_on_the_results": {"notes": ["DFT reaches this structure both by itself and after a learned potential has taken the relaxation's first steps. No distortion of lower symmetry was looked for, except any that an order of spins or orbitals brings, so the crystal may be unstable against one.", "The crystal's structure is within 0.1 Å of space group Cm.", "Through its 4 O, each Li shares edges with 0 to 2 Ti and 0 to 2 V, and corners with 3 Fe, 1 to 5 Ti and 1 to 5 V. Through its 6 O, Fe1 shares edges with 1 Ti and 2 V, and corners with 6 Li, 4 Ti and 2 V. Through its 6 O, Fe2 shares edges with 2 Ti and 1 V, and corners with 6 Li, 2 Ti and 4 V. Through its 6 O, Ti1 shares edges with 1 Li, 1 Fe and 4 V, and corners with 4 Li and 2 Fe. Through their 6 O, Ti2 and Ti3 each share edges with 1 Li, 1 Fe, 2 Ti and 2 V, and corners with 4 Li and 2 Fe. Through their 6 O, V1 and V2 each share edges with 1 Li, 1 Fe, 2 Ti and 2 V, and corners with 4 Li and 2 Fe. Through its 6 O, V3 shares edges with 1 Li, 1 Fe and 4 Ti, and corners with 4 Li and 2 Fe.", "The TiO₂ in the mixture lies 8 meV per atom below its usual form, which is in space group P4_2/mnm (COD 9001681).", "No other structure of this formula was found to lie lower.", "The magnetic order is undecided, since the lowest states are too close to rank with confidence.", "Occupations of the d shells' natural orbitals, out of 1 for each spin, with U = 2.5 eV on Fe and 1.4 eV on Ti and 1 eV on V: Fe1, majority 1.00 × 3, 0.99 × 2 and minority 0.27, 0.25, 0.10, 0.08, 0.07; Fe2, majority 1.00 × 3, 0.99 × 2 and minority 0.27, 0.25, 0.09, 0.08, 0.07; Ti1, 0.31, 0.30, 0.18, 0.16 × 2 in both spins; Ti2, 0.31, 0.30, 0.18, 0.16 × 2 in both spins. Other sites are left out.", "The electrons with a U may settle in several states, and this is the lowest that a search found in this cell.", "The band gap is indirect, from the zone-boundary point k = (0, 0.5, 0) to the zone-boundary point k = (0, 0, 0.5). Both edges of the gap belong to the minority spin. The least direct gap within one spin lies at the zone-boundary point k = (0, 0.5, 0). Here k is in the reciprocal axes of the conventional cell."]}, "run_times": {"relaxation_and_ground_state": ["The learned potential PET-OMat, first guess at the structure, which DFT may not use (28 atoms): 13 s on 4 vCPUs (Intel Xeon).", "r²SCAN+U single point, 52 runs: from 24 s (28 atoms, 24 k-points, spin-polarised, light settings) to 15 min (56 atoms, 36 k-points, spin-polarised, light settings) on 4 vCPUs, summing to 3.3 h.", "r²SCAN+U single point, 19 runs (spin-polarised): from 24 s (28 atoms, 60 k-points, light settings) to 2.6 min (56 atoms, 36 k-points, light settings) on 16 vCPUs, summing to 27 min.", "r²SCAN+U single point, 8 runs (56 atoms, spin-polarised, light settings): from 5 s (30 k-points) to 6 s (36 k-points) on one H100 GPU, summing to 45 s.", "r²SCAN+U search for the lowest filling of the orbitals, 2 runs (28 atoms, 12 k-points, spin-polarised, light settings): 3.8 to 8.8 min each on 4 vCPUs (Intel Xeon).", "r²SCAN+U search for the lowest filling of the orbitals (28 atoms, 12 k-points, spin-polarised, light settings): 3 s on one H100 GPU.", "r²SCAN+U relaxation, 5 runs (28 atoms): from 51 s (32 k-points, spin-polarised, 7 steps) to 2.5 min (168 k-points, 7 steps) on 16 vCPUs, summing to 8.9 min.", "r²SCAN+U relaxation, 4 runs: from 8 s (28 atoms, 168 k-points, spin-polarised, 2 steps) to 14 s (28 atoms, 75 k-points, spin-polarised, 13 steps) on one H100 GPU, summing to 45 s.", "r²SCAN+U single point with band energies, 2 runs (28 atoms, 168 k-points, spin-polarised): 2.2 min (bands at 260 k-points) and 2.5 min (bands at 45 k-points) on 16 vCPUs.", "Together these used 25 vCPU-hours and 94 s of an H100."]}}